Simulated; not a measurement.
{"formula": "Y3Cu2Ga3", "space_group": "Cmcm", "property": "electric field gradients and quadrupole couplings", "method": {"name": "r²SCAN", "program": "dft", "known_error": "In our tests on 74 crystals, 83 quadrupole couplings of various elements lay typically 10% from the measured ones, and within 25% four times in five, though small ones can be far off."}, "notes": ["The gradients are for atoms at rest. Vzz is the tensor's principal value of largest size. A coupling is the size of eQVzz/h, for the isotope's tabulated quadrupole moment Q (Stone, IAEA, INDC(NDS)-0833, 2021). A site's number counts its element's sites in the structure's order."], "caution": "Some of these results are doubtful; see the notes after them.", "values": {"sites": {"Y1": {"Vzz_1e21_V_per_m2": -3.76, "asymmetry": 0.74}, "Y2": {"Vzz_1e21_V_per_m2": 3.21, "asymmetry": 0.17}, "Cu": {"Vzz_1e21_V_per_m2": 3.24, "asymmetry": 0.16, "Vzz_axis": "at 87° to its shortest bond (to Ga)", "isotope": "63Cu", "quadrupole_coupling_size_MHz": 17.2, "highest_NQR_line_MHz": 8.66}, "Ga1": {"Vzz_1e21_V_per_m2": 1.7, "asymmetry": 0.49, "isotope": "69Ga", "quadrupole_coupling_size_MHz": 7.02, "highest_NQR_line_MHz": 3.65}, "Ga2": {"Vzz_1e21_V_per_m2": 5.83, "asymmetry": 0.54, "isotope": "69Ga", "quadrupole_coupling_size_MHz": 24.1, "highest_NQR_line_MHz": 12.6}}}, "structure": {"cell": {"a": 4.3, "b": 10.325, "c": 14.449}, "sites": [["Y", "4c", 0, 0.1266, 0.25], ["Y", "8f", 0, 0.4024, 0.1067], ["Cu", "8f", 0, 0.3013, 0.6004], ["Ga", "4c", 0, 0.8331, 0.25], ["Ga", "8f", 0, 0.1154, 0.0395]], "relaxed_in": "r²SCAN", "starting_structure": "a calculated one from the Alexandria database"}, "ground_state": {"method": "r²SCAN", "program": "dft", "energy_above_hull_meV_per_atom": 17, "magnetic_order": "none"}, "notes_on_the_results": {"notes": ["By Löwdin's projections, Cu's d orbitals hold 9.67 electrons, and dxy + dx²−y² − (dxz + dyz)/2 − dz² is −0.02, with z along the axis of Vzz. These counts move charge from anions to cations, so they compare only between sites with like neighbours, and to about 0.03 electron. A positive imbalance makes Vzz more positive, but uneven p orbitals, which aren't counted, often outweigh it.", "At Y1, Y2, Ga1 and Ga2, a coarser mesh of k-points may change the gradient by up to a quarter, or by 0.04 × 10²¹ V/m² where it is small."]}, "run_times": {"this_property": ["r²SCAN single point with electric field gradients, 2 runs (16 atoms): 16 s (288 k-points) and 38 s (768 k-points) on 16 vCPUs (AMD EPYC).", "r²SCAN single point (16 atoms, 288 k-points): 20 s on 16 vCPUs (AMD EPYC).", "Together these used 20 vCPU-minutes."]}}